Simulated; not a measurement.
{"formula": "Pd2MnAl", "space_group": "Fm-3m", "property": "magnetic moments under pressure", "method": {"name": "r²SCAN, from cells of slightly less and more volume with the shape and atoms relaxed, at 0 K", "program": "dft", "known_error": "In our tests of r²SCAN on three strongly magnetic metals, the net moment's fall with pressure was within 12% of the measured one in two of them, but three times too small in YFe₂, and in 29 crystals whose d ln m/d ln V was 1 or more, another meta-GGA found no magnetic order in half, and typically differed by a factor of two in the rest."}, "notes": ["The remaining notes are on the crystal's structure and ground state.", "r²SCAN can give a metal moments that are too large, or that the real one lacks, and can choose the wrong order."], "caution": "The crystal's structure or ground state is in some doubt; see the notes after the results.", "structure": {"cell": {"a": 6.151}, "sites": [["Pd", "8c", 0.25, 0.25, 0.25], ["Mn", "4a", 0, 0, 0], ["Al", "4b", 0.5, 0.5, 0.5]], "relaxed_in": "r²SCAN", "starting_structure": "a calculated one from the Materials Project"}, "values": {"log_moment_slope_with_log_volume": 0.28, "hydrostatic_bulk_modulus_GPa": 154}, "ground_state": {"method": "r²SCAN", "program": "dft", "energy_above_hull_meV_per_atom": 17, "magnetic_order": "ferromagnetic", "kind_of_order_is_decided_in_this_method": false}, "notes_on_the_results": {"notes": ["With 2% less and more volume (steps of 0.02 in ln V), and the shape and atoms relaxed, in the same magnetic order, the pressure changes by +3.23 and −2.93 GPa, which is a bulk modulus of 154 GPa.", "The integral of the spin density's size, which is 1.18 μB per atom, changes by −0.59% when squeezed and by +0.55% when stretched, so d ln m/d ln V is 0.28. The net moment changes by −0.025 and +0.024 μB per formula unit.", "The remaining notes are on the crystal's structure and ground state.", "The magnetic order is undecided, since the lowest states are too close to rank with confidence."]}, "run_times": {"this_property": ["r²SCAN relaxation in a fixed cell, 3 runs (4 atoms, 15×15×15 k-mesh, spin-polarised, 1 step): 7 to 8 s each on 16 vCPUs (AMD EPYC), summing to 22 s."]}}